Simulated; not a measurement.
{"formula": "C8H16Cl2S2Se", "space_group": "C2/c", "property": "refractive index and optical absorption", "method": {"name": "r²SCAN+rVV10 by independent particles, moved to HSE06's gap, without excitons, local fields, phonons or spin–orbit coupling", "program": "dft", "known_error": "In our tests on three crystals of molecules or rare-gas atoms the refractive index was 6 to 9% too high, partly because their relaxed cells are denser than the measured ones."}, "notes": ["Local fields, which are strong in a molecule or a molecular ion, would lower the index most along its bonds, and can halve the birefringence.", "The onsets rest on HSE06's gap, which is too narrow in such crystals, and leave out excitons, which lower a real edge and so take back much of that error, or reverse it. In our two tests, that gap lay 0.3 and 0.4 eV above the measured edge of absorption.", "Coordinates of k are in the reciprocal axes of the conventional cell.", "The remaining notes are on the crystal's structure and ground state.", "In a crystal of molecules, the gap in r²SCAN+rVV10 was typically 35 to 45% narrower than by G₀W₀ in our tests."], "values": {"refractive_index_at_long_wavelengths": 1.95, "electronic_permittivity": 3.82, "refractive_index_at_589_nm": 2.04, "refractive_index_at_589_nm_by_polarisation": {"at 10° from c": 1.79, "along b": 2.11, "at 31° from a": 2.19}, "birefringence_at_long_wavelengths": 0.313, "birefringence_at_589_nm": 0.401, "abbe_number": 14, "onset_of_direct_absorption_at_1_per_μm_eV": 3.57, "onset_above_band_gap_eV": 0.22, "onset_of_direct_absorption_at_10_per_μm_eV": 3.87, "direct_absorption_at_589_nm_per_μm": 0, "efficiency_of_an_ideal_solar_cell_0.5_μm_thick_by_direct_absorption_percent": 1.0}, "structure": {"cell": {"a": 15.466, "b": 9.086, "c": 9.015, "beta": 111.06}, "sites": [["C", "8f", 0.0859, 0.3948, 0.1539], ["C", "8f", 0.117, 0.3373, 0.023], ["C", "8f", 0.1559, 0.3373, 0.3095], ["C", "8f", 0.1704, 0.1735, 0.2877], ["H", "8f", 0.0166, 0.3519, 0.1348], ["H", "8f", 0.0637, 0.3371, 0.9048], ["H", "8f", 0.0825, 0.4849, 0.6514], ["H", "8f", 0.1206, 0.104, 0.315], ["H", "8f", 0.1326, 0.3515, 0.4094], ["H", "8f", 0.1788, 0.3933, 0.0195], ["H", "8f", 0.2217, 0.3954, 0.3367], ["H", "8f", 0.2405, 0.1367, 0.3559], ["Se", "4a", 0, 0, 0], ["S", "8f", 0.1514, 0.1468, 0.0763], ["Cl", "8f", 0.1025, 0.188, 0.6622]], "relaxed_in": "r²SCAN+rVV10", "starting_structure": "a measured one from the Crystallography Open Database"}, "ground_state": {"method": "r²SCAN+rVV10", "program": "dft", "energy_above_hull_meV_per_atom": 45, "magnetic_order": "none"}, "notes_on_the_results": {"notes": ["Every transition is moved up by 0.85 eV, which makes the least direct gap 3.35 eV, as in HSE06. That is also its band gap, to within 0.02 eV.", "The transition across r²SCAN+rVV10's least direct gap, at the zone-boundary point k = (1, 0, 0), is forbidden or nearly so: its Kane energy 2|p|²/m is under 0.01 eV. The first transition at that point whose mean Kane energy is 1 eV or more lies 0.54 eV higher.", "Some polarisation reaches 1 per μm at 3.52 eV, and at 3.96 eV all of them do, a spread of 0.44 eV. The first polarisation lies at 45° from c and the last at 7° from c, 52° apart.", "Up to 10 eV, the mean ε₂, smoothed by 0.1 eV, has 5 peaks, of which the lowest in energy and the most prominent are 8.8 at 4.1 eV, 2.7 at 5.3 eV, 6.7 at 5.9 eV and 2.2 at 7.6 eV."]}, "run_times": {"this_property": ["HSE06 single point with band energies (58 atoms, 3×3×3 k-mesh, bands at 5 k-points): 46 s on 32 vCPUs (Intel Xeon).", "r²SCAN+rVV10 single point with independent-particle optics (58 atoms, 30 k-points, 232 bands, k·p interpolation between the k-points): 38 s on 16 vCPUs (Intel Xeon).", "r²SCAN+rVV10 single point with independent-particle optics (58 atoms, 30 k-points, 1 k-point for the optics, 76 empty bands): 19 s on 16 vCPUs (AMD EPYC).", "Together these used 40 vCPU-minutes."]}}